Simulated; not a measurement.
{"material": "amorphous Sc₀.₉Hf₀.₁O₁.₅₅ on monolayer MoS₂", "family": "amorphous insulators on monolayer channels", "design": {"channel": "MoS2", "host": "Sc", "guest": "Hf", "share": 0.1, "nitrogen": 0}, "what": "one periodic stack of amorphous Sc₀.₉Hf₀.₁O₁.₅₅ and monolayer MoS₂, with two interfaces", "formula": "Hf5Mo12Sc42H8O77S24", "method": "A stack is periodic, with one perfect trigonal prismatic sheet of 12 formula units between the two faces of a film of the insulator. The film was melted and quenched alone by the learned potential PET-MAD, with every mass set to 25 u, and four hydrogens on each face, which extra anions balance (two H₂O in an oxide). Restraints kept it within 21 Å, the anions apart, and each hydrogen on an anion near its face. That potential, with D3's dispersion, laid the sheet on the film and set the stack's height. Then r²SCAN+rVV10 relaxed its atoms for up to about eight steps at Γ, and r²SCAN at one other k-point lined up the sheet and the film's middle by the potentials at their atoms. The insulator's edges are medians over 6 cells of the glass alone, which PET-MAD quenched and r²SCAN relaxed. They are from PBE0 with 1/ε∞ of exact exchange, in one snapshot of PET-MAD's zero-point and 300 K vibrations. The sheet is cut from the 2H crystal, as r²SCAN+rVV10 relaxes that. Its edges are the free sheet's in HSE06, each moved as spin–orbit coupling moves r²SCAN's. The code is our DFT code, but for the crystal, the spin–orbit shifts and the glass's ε∞, which are VASP's.", "check_against_measurements": {"summary": "This method failed its check, against 20 barriers for holes by photoemission on MoS₂ and WS₂ of one or more layers. A change of insulator was 1.31 eV off (root mean square), where 0.5 was allowed and predicting no change gives 1.28. The values were 1.0 eV off, and the worst, one each of TiO₂ and ZnO, 2.5 eV. Three changes of channel on silica were 0.95 eV off, against 0.57. Six conduction edges by internal photoemission were from 0.4 eV too low to 1.4 eV too high. These figures are from before hydrogen was tethered to the anions in the melt. The channel's gap, which the barrier for electrons subtracts, is unchecked, as are the density, the permittivity and the bonds.", "properties": {}}, "caveats": ["The barriers rest on the dipoles of the film's faces, which the potential and the assumed amount of hydrogen set, and the standard errors leave that out. The potential feels no long-range field, and nothing keeps a film unpolarised. So a stack's barriers are for the film's middle, between faces whose own can differ by 2 eV. An insulator that is grown on a sheet may meet it quite differently, and its screening of the sheet's gap isn't included.", "A stack has a gap if r²SCAN gives it over 0.3 eV at its one k-point. The others are averaged in, and the mean is unsound if they are the majority.", "By our own rule, a cell is partly crystallised if its cations' strongest Bragg peak is over half a perfect crystal's. Glassy ones have 0.15 to 0.4 of it, and some lie between.", "The hybrid's gaps of these glasses can miss those of real films by about 2 eV either way. Silica's is 9.9 eV against a measured 8.9 (Afanas'ev and Stesmans, 2000).", "The quick quench leaves defects in some films, such as molecules of water, or silicon with under four anions."], "this_stack": {"electron_barrier_ev": 2.979, "hole_barrier_ev": 0.78, "r2scan_gap_at_one_k_point_ev": 1.902}, "mean_of_all_stacks": {"electron_barrier_ev": 2.946, "hole_barrier_ev": 0.813, "percent_with_a_gap": 100.0}, "partly_crystallised": false, "strongest_bragg_peak_of_the_cations": 0.274, "closest_pair_across_without_hydrogen": {"atoms": "S–O", "angstrom": 3.13}, "hydrogens_on_no_anion": 0, "oxygens_with_two_or_more_hydrogens": 0, "quench_ps": 14.1, "structure_from_learned_potential": {"lattice_angstrom": [[11.0, 0.0, 0.0], [-5.5, 9.526, 0.0], [0.0, 0.0, 25.307]], "sites_fractional": [["Mo", 0.1674, 0.6653, 0.0572], ["S", 0.8357, 0.3338, 0.9959], ["S", 0.8346, 0.333, 0.1188], ["Mo", 0.3352, 0.9991, 0.0576], ["S", 0.0006, 0.6659, 0.9962], ["S", 0.0013, 0.6654, 0.1191], ["Mo", 0.1683, 0.1666, 0.0579], ["S", 0.8325, 0.8309, 0.9974], ["S", 0.8335, 0.8325, 0.119], ["Mo", 0.3346, 0.4993, 0.0575], ["S", 0.0021, 0.1668, 0.9962], ["S", 0.0015, 0.1669, 0.1191], ["Mo", 0.5006, 0.8316, 0.057], ["S", 0.1678, 0.4988, 0.9961], ["S", 0.1683, 0.5001, 0.1189], ["Mo", 0.5013, 0.3325, 0.0576], ["S", 0.1687, 0.9997, 0.9969], ["S", 0.1685, 0.9995, 0.1193], ["Mo", 0.6658, 0.6639, 0.0579], ["S", 0.3347, 0.3324, 0.9963], ["S", 0.3353, 0.3335, 0.1191], ["Mo", 0.8357, 0.0003, 0.0574], ["S", 0.5009, 0.6647, 0.9958], ["S", 0.5006, 0.6658, 0.1189], ["Mo", 0.6686, 0.1677, 0.057], ["S", 0.3339, 0.8323, 0.9956], ["S", 0.3337, 0.8319, 0.1184], ["Mo", 0.8343, 0.499, 0.0576], ["S", 0.5013, 0.1665, 0.996], ["S", 0.502, 0.1661, 0.1189], ["Mo", 0.0012, 0.8319, 0.058], ["S", 0.6675, 0.4987, 0.9963], ["S", 0.6676, 0.4988, 0.1191], ["Mo", 0.0015, 0.3332, 0.0576], ["S", 0.6689, 0.0002, 0.9957], ["S", 0.6696, 0.0016, 0.1172], ["O", 0.9697, 0.3998, 0.3649], ["O", 0.0088, 0.5895, 0.2881], ["O", 0.2965, 0.9936, 0.7199], ["O", 0.8462, 0.0138, 0.5818], ["Sc", 0.725, 0.9713, 0.4493], ["O", 0.4789, 0.8827, 0.6586], ["O", 0.3634, 0.317, 0.7595], ["Sc", 0.4862, 0.793, 0.2856], ["Sc", 0.0473, 0.2524, 0.3683], ["Sc", 0.3284, 0.6638, 0.7973], ["Sc", 0.7161, 0.2824, 0.7732], ["O", 0.7244, 0.5037, 0.5132], ["Sc", 0.1193, 0.9034, 0.6107], ["Sc", 0.1549, 0.4893, 0.5033], ["O", 0.1579, 0.7534, 0.6467], ["O", 0.3565, 0.5837, 0.4698], ["O", 0.9216, 0.745, 0.5864], ["O", 0.5388, 0.4815, 0.4126], ["O", 0.3028, 0.9368, 0.5682], ["O", 0.1049, 0.294, 0.5481], ["O", 0.4997, 0.215, 0.5114], ["O", 0.8644, 0.4291, 0.7232], ["O", 0.9173, 0.7091, 0.6962], ["Sc", 0.8563, 0.3003, 0.4386], ["O", 0.3834, 0.2471, 0.316], ["Sc", 0.163, 0.5352, 0.3255], ["Sc", 0.4872, 0.655, 0.5402], ["O", 0.6705, 0.5337, 0.3081], ["O", 0.6681, 0.1831, 0.5868], ["Sc", 0.022, 0.5317, 0.8064], ["O", 0.6255, 0.5617, 0.7069], ["Sc", 0.8706, 0.2092, 0.5596], ["Sc", 0.9214, 0.8661, 0.8237], ["O", 0.1231, 0.6742, 0.5161], ["O", 0.1578, 0.6596, 0.7475], ["O", 0.9563, 0.8522, 0.3242], ["Sc", 0.9204, 0.5714, 0.5441], ["O", 0.7068, 0.8874, 0.2893], ["Hf", 0.7486, 0.7419, 0.3183], ["O", 0.7446, 0.7625, 0.3964], ["Sc", 0.5627, 0.3795, 0.5573], ["Sc", 0.5032, 0.3582, 0.6963], ["O", 0.6956, 0.2476, 0.3033], ["O", 0.4096, 0.5836, 0.748], ["Hf", 0.5173, 0.6658, 0.4206], ["Sc", 0.5159, 0.045, 0.5302], ["Sc", 0.2559, 0.399, 0.6036], ["O", 0.4589, 0.1243, 0.3878], ["Sc", 0.5032, 0.2783, 0.4387], ["O", 0.5812, 0.2214, 0.7009], ["O", 0.0938, 0.2187, 0.8654], ["O", 0.8745, 0.3225, 0.8238], ["O", 0.4948, 0.8494, 0.2136], ["O", 0.067, 0.0889, 0.3883], ["Sc", 0.7566, 0.6516, 0.6441], ["O", 0.6869, 0.0934, 0.7519], ["O", 0.0061, 0.9328, 0.8917], ["O", 0.85, 0.0079, 0.8095], ["Sc", 0.7414, 0.088, 0.3163], ["O", 0.4746, 0.855, 0.7776], ["O", 0.318, 0.3132, 0.6613], ["O", 0.9168, 0.4802, 0.614], ["Sc", 0.0581, 0.5538, 0.6761], ["O", 0.2875, 0.5888, 0.5714], ["O", 0.136, 0.4313, 0.7881], ["Sc", 0.7638, 0.5812, 0.4368], ["O", 0.4321, 0.4516, 0.5588], ["O", 0.5144, 0.8594, 0.5572], ["O", 0.9295, 0.7521, 0.4778], ["Sc", 0.5145, 0.521, 0.7933], ["O", 0.7614, 0.9173, 0.6895], ["Sc", 0.1169, 0.1696, 0.4808], ["O", 0.7267, 0.3776, 0.4146], ["O", 0.9636, 0.6869, 0.8031], ["Sc", 0.9403, 0.0836, 0.6671], ["O", 0.0643, 0.3096, 0.4477], ["O", 0.2688, 0.9608, 0.3192], ["O", 0.0771, 0.9611, 0.7731], ["O", 0.1745, 0.4659, 0.6635], ["Sc", 0.6529, 0.8984, 0.6199], ["O", 0.2895, 0.6177, 0.2614], ["Sc", 0.452, 0.4431, 0.3343], ["O", 0.9504, 0.1849, 0.2928], ["O", 0.5118, 0.6527, 0.337], ["O", 0.8841, 0.2252, 0.6427], ["Sc", 0.105, 0.8115, 0.7366], ["O", 0.9329, 0.4004, 0.5098], ["Sc", 0.2069, 0.1178, 0.7275], ["O", 0.6533, 0.4278, 0.6288], ["Sc", 0.7904, 0.5987, 0.7576], ["O", 0.9125, 0.9927, 0.4716], ["O", 0.4263, 0.5853, 0.8498], ["O", 0.7269, 0.1223, 0.492], ["Hf", 0.9836, 0.2208, 0.8065], ["O", 0.0884, 0.0257, 0.6585], ["O", 0.5208, 0.97, 0.3209], ["O", 0.6407, 0.4147, 0.7894], ["Hf", 0.7536, 0.3074, 0.6498], ["O", 0.1534, 0.899, 0.413], ["Sc", 0.4823, 0.1327, 0.3073], ["Sc", 0.6809, 0.9017, 0.7645], ["O", 0.8111, 0.1202, 0.3909], ["Sc", 0.4793, 0.9924, 0.7206], ["O", 0.2952, 0.2088, 0.4433], ["O", 0.375, 0.9334, 0.4699], ["O", 0.1027, 0.9839, 0.5333], ["O", 0.5395, 0.8568, 0.4124], ["O", 0.1815, 0.6399, 0.8585], ["Sc", 0.2417, 0.4043, 0.726], ["Sc", 0.8607, 0.8511, 0.5341], ["O", 0.2403, 0.4078, 0.3455], ["Sc", 0.2502, 0.0991, 0.3712], ["O", 0.9084, 0.635, 0.3802], ["Sc", 0.3902, 0.9082, 0.391], ["O", 0.6488, 0.7524, 0.4861], ["O", 0.7172, 0.7185, 0.7954], ["Hf", 0.178, 0.8692, 0.4934], ["O", 0.0595, 0.1953, 0.7331], ["Sc", 0.8159, 0.4475, 0.3371], ["Sc", 0.9567, 0.8837, 0.4109], ["Sc", 0.3257, 0.7824, 0.6028], ["O", 0.242, 0.7141, 0.3624], ["Sc", 0.0947, 0.777, 0.3377], ["O", 0.6586, 0.7271, 0.5958], ["H", 0.5778, 0.8988, 0.1925], ["H", 0.2826, 0.6198, 0.2236], ["H", 0.9769, 0.1299, 0.2712], ["H", 0.0106, 0.595, 0.2501], ["H", 0.9616, 0.9016, 0.9255], ["H", 0.3946, 0.5598, 0.8856], ["H", 0.1817, 0.7129, 0.8795], ["H", 0.0736, 0.13, 0.8817]]}, "structure_after_r2scan": {"lattice_angstrom": [[11.0, 0.0, 0.0], [-5.5, 9.526, 0.0], [0.0, 0.0, 25.307]], "sites_fractional": [["Mo", 0.1597, 0.7721, 0.0674], ["S", 0.827, 0.4395, 0.0055], ["S", 0.8261, 0.4383, 0.1291], ["Mo", 0.3259, 0.1048, 0.0668], ["S", 0.993, 0.771, 0.0062], ["S", 0.993, 0.7725, 0.1293], ["Mo", 0.1594, 0.2713, 0.0666], ["S", 0.8265, 0.9381, 0.0052], ["S", 0.8259, 0.9387, 0.1286], ["Mo", 0.3266, 0.6053, 0.0669], ["S", 0.9935, 0.2729, 0.0048], ["S", 0.9935, 0.2712, 0.1287], ["Mo", 0.4926, 0.9385, 0.0665], ["S", 0.1591, 0.6049, 0.0057], ["S", 0.1599, 0.6051, 0.1291], ["Mo", 0.493, 0.4387, 0.067], ["S", 0.159, 0.1042, 0.0048], ["S", 0.1598, 0.1054, 0.1287], ["Mo", 0.6594, 0.7715, 0.0667], ["S", 0.3265, 0.4387, 0.0051], ["S", 0.3257, 0.4378, 0.1285], ["Mo", 0.8273, 0.1059, 0.0664], ["S", 0.4928, 0.7716, 0.0049], ["S", 0.4934, 0.7724, 0.1283], ["Mo", 0.6596, 0.2726, 0.0668], ["S", 0.3253, 0.9381, 0.005], ["S", 0.3266, 0.9388, 0.1287], ["Mo", 0.826, 0.6052, 0.0676], ["S", 0.4924, 0.2719, 0.0051], ["S", 0.4923, 0.2716, 0.1286], ["Mo", 0.9931, 0.9389, 0.0671], ["S", 0.6601, 0.605, 0.0053], ["S", 0.6587, 0.6053, 0.1291], ["Mo", 0.9926, 0.4378, 0.0673], ["S", 0.6598, 0.106, 0.005], ["S", 0.6607, 0.1058, 0.1277], ["O", 0.9821, 0.3782, 0.3597], ["O", 0.0179, 0.5665, 0.2838], ["O", 0.2971, 0.9578, 0.722], ["O", 0.8544, 0.9807, 0.5803], ["Sc", 0.7367, 0.9455, 0.4424], ["O", 0.4792, 0.8468, 0.6562], ["O", 0.3623, 0.2811, 0.7565], ["Sc", 0.4948, 0.7903, 0.2833], ["Sc", 0.0599, 0.2306, 0.3649], ["Sc", 0.3257, 0.6278, 0.7925], ["Sc", 0.7121, 0.2464, 0.7708], ["O", 0.7295, 0.4762, 0.5107], ["Sc", 0.1219, 0.8712, 0.6074], ["Sc", 0.1609, 0.4596, 0.5003], ["O", 0.158, 0.7204, 0.6441], ["O", 0.3606, 0.5493, 0.4667], ["O", 0.9248, 0.712, 0.5829], ["O", 0.5507, 0.4571, 0.406], ["O", 0.3055, 0.9031, 0.5661], ["O", 0.1098, 0.2609, 0.544], ["O", 0.5179, 0.1866, 0.5085], ["O", 0.8624, 0.3902, 0.7207], ["O", 0.9148, 0.6681, 0.6931], ["Sc", 0.8644, 0.2714, 0.4369], ["O", 0.4019, 0.2245, 0.3143], ["Sc", 0.176, 0.5143, 0.3197], ["Sc", 0.4924, 0.6232, 0.5373], ["O", 0.6779, 0.5221, 0.3011], ["O", 0.6715, 0.1224, 0.5891], ["Sc", 0.0182, 0.4946, 0.8038], ["O", 0.6236, 0.5207, 0.7022], ["Sc", 0.8775, 0.1729, 0.5572], ["Sc", 0.9146, 0.8248, 0.8235], ["O", 0.1256, 0.6419, 0.5126], ["O", 0.1551, 0.6253, 0.7456], ["O", 0.9606, 0.83, 0.32], ["Sc", 0.9237, 0.5365, 0.5416], ["O", 0.7057, 0.8664, 0.2787], ["Hf", 0.7522, 0.7266, 0.3129], ["O", 0.7513, 0.7537, 0.3911], ["Sc", 0.5643, 0.3491, 0.5532], ["Sc", 0.4992, 0.3179, 0.6908], ["O", 0.7024, 0.2245, 0.3008], ["O", 0.4059, 0.5459, 0.7432], ["Hf", 0.5215, 0.6367, 0.4176], ["Sc", 0.522, 0.0098, 0.5274], ["Sc", 0.2557, 0.3677, 0.6007], ["O", 0.4633, 0.0942, 0.3858], ["Sc", 0.5145, 0.2503, 0.435], ["O", 0.5802, 0.1833, 0.6984], ["O", 0.0869, 0.1819, 0.8619], ["O", 0.8705, 0.2869, 0.8215], ["O", 0.4872, 0.9456, 0.2362], ["O", 0.0799, 0.0672, 0.3874], ["Sc", 0.7572, 0.6108, 0.6397], ["O", 0.6903, 0.0598, 0.7495], ["O", 0.9763, 0.8902, 0.8958], ["O", 0.8486, 0.9689, 0.8073], ["Sc", 0.755, 0.0736, 0.3117], ["O", 0.4763, 0.8191, 0.7746], ["O", 0.312, 0.2768, 0.6583], ["O", 0.9105, 0.4447, 0.6121], ["Sc", 0.0551, 0.5202, 0.6734], ["O", 0.2897, 0.5559, 0.5677], ["O", 0.1299, 0.3926, 0.7839], ["Sc", 0.769, 0.5573, 0.4345], ["O", 0.4342, 0.4207, 0.5575], ["O", 0.516, 0.8226, 0.554], ["O", 0.9362, 0.7262, 0.4739], ["Sc", 0.5107, 0.4822, 0.7885], ["O", 0.763, 0.8882, 0.6863], ["Sc", 0.1242, 0.1401, 0.4773], ["O", 0.7401, 0.3549, 0.4118], ["O", 0.9575, 0.6476, 0.8013], ["Sc", 0.9453, 0.0476, 0.6636], ["O", 0.0703, 0.2841, 0.4441], ["O", 0.2755, 0.9348, 0.3159], ["O", 0.076, 0.9214, 0.7756], ["O", 0.1764, 0.4377, 0.6608], ["Sc", 0.6556, 0.8711, 0.6166], ["O", 0.3094, 0.6133, 0.2536], ["Sc", 0.4673, 0.4237, 0.3277], ["O", 0.964, 0.1604, 0.2889], ["O", 0.5172, 0.6366, 0.3332], ["O", 0.9004, 0.2003, 0.6399], ["Sc", 0.1021, 0.7772, 0.7343], ["O", 0.9371, 0.3672, 0.5088], ["Sc", 0.2058, 0.0794, 0.73], ["O", 0.6489, 0.3816, 0.6248], ["Sc", 0.7869, 0.5617, 0.7543], ["O", 0.9181, 0.9633, 0.4696], ["O", 0.4219, 0.5457, 0.846], ["O", 0.736, 0.0913, 0.4886], ["Hf", 0.9758, 0.182, 0.8029], ["O", 0.0896, 0.9813, 0.6609], ["O", 0.5437, 0.9483, 0.3319], ["O", 0.6377, 0.3793, 0.7866], ["Hf", 0.7552, 0.2661, 0.648], ["O", 0.1606, 0.8726, 0.4097], ["Sc", 0.4847, 0.0919, 0.3008], ["Sc", 0.6822, 0.8656, 0.761], ["O", 0.8238, 0.0972, 0.3865], ["Sc", 0.4787, 0.9561, 0.7184], ["O", 0.3077, 0.1859, 0.4418], ["O", 0.3762, 0.9056, 0.4692], ["O", 0.1093, 0.9556, 0.5308], ["O", 0.5387, 0.8244, 0.419], ["O", 0.1812, 0.6009, 0.8552], ["Sc", 0.2366, 0.3647, 0.7222], ["Sc", 0.858, 0.8148, 0.5309], ["O", 0.2509, 0.3865, 0.339], ["Sc", 0.2635, 0.0765, 0.3689], ["O", 0.9129, 0.6141, 0.3768], ["Sc", 0.396, 0.8804, 0.3921], ["O", 0.6558, 0.7064, 0.4829], ["O", 0.7139, 0.6832, 0.7906], ["Hf", 0.1791, 0.8382, 0.4911], ["O", 0.0575, 0.1557, 0.7314], ["Sc", 0.828, 0.4225, 0.3351], ["Sc", 0.9635, 0.858, 0.407], ["Sc", 0.3268, 0.7478, 0.6003], ["O", 0.2499, 0.6902, 0.3582], ["Sc", 0.1002, 0.7536, 0.334], ["O", 0.6646, 0.6972, 0.5928], ["H", 0.5486, 0.9913, 0.206], ["H", 0.2746, 0.6311, 0.2212], ["H", 0.9918, 0.1043, 0.2688], ["H", 0.0055, 0.5698, 0.2463], ["H", 0.9147, 0.8869, 0.9234], ["H", 0.3649, 0.5018, 0.8766], ["H", 0.186, 0.6776, 0.875], ["H", 0.0593, 0.0917, 0.8799]]}, "definitions": "The barrier for holes is the channel's valence edge less the insulator's, and that for electrons is the insulator's conduction edge less the channel's. By our own rule, the glass's valence edge passes over one filled level for every 20 anions, which in oxides usually puts it 0.2 to 0.7 eV under the highest, and with nitrogen can put it further. Its conduction edge passes over up to as many empty levels that are spread over fewer than ten atoms.", "run_times": ["r²SCAN and HSE06 on the channel in our DFT code, 2 runs (3 to 12 atoms): 8 to 30 s each on 16 vCPUs (AMD EPYC, Intel Xeon).", "melt, quench and vibrations of the glass with PET-MAD, 6 runs (102 atoms): 848 to 882 s each on 4 vCPUs (Intel Xeon).", "r²SCAN relaxation of the glass in our DFT code, 6 runs (102 atoms): 96 to 300 s each on 16 vCPUs (AMD EPYC, Intel Xeon).", "levels of the glass in our DFT code, once with HSE06 and twice with dielectric-dependent PBE0, 6 runs (102 atoms): 408 to 604 s each on 16 vCPUs (AMD EPYC, Intel Xeon).", "melt and quench of the film with PET-MAD, 16 runs (132 atoms): 2,021 to 2,594 s each on 4 vCPUs (AMD EPYC).", "relaxation of the sheet on the film with PET-MAD and D3, 16 runs (168 atoms): 514 to 681 s each on 4 vCPUs (AMD EPYC).", "r²SCAN+rVV10 relaxation of the stack in our DFT code, 16 runs (168 atoms): 72 to 140 s each on 16 vCPUs (AMD EPYC, Intel Xeon)."]}